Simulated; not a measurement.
{"formula": "LaCo4Ge6", "space_group": "I-42m", "property": "optical response and colour of a metal", "method": {"name": "r²SCAN", "program": "dft", "known_error": "In our tests on 21 metals, its reflectance near 633 nm missed the measured one by 4 percentage points in the median, but by 19 to 28 in copper, TiN and AuAl₂, and in an earlier test by 38 in VN."}, "notes": ["The spectrum is that of independent particles, without local fields or spin–orbit coupling. The free electrons' damping isn't calculated, but taken as 0.1 eV. The transitions between bands are smeared by 0.1 eV, and their lifetimes, which would smooth peaks and dips, are left out.", "A reflectance is a flat surface's at normal incidence, and the colour is that of its mirror reflection in daylight. They and ε are means over polarisations. The film is free-standing and has that mean ε, and the sunlight is AM1.5G. The sphere is far smaller than the wavelength, and a value for a range is a mean over photon energy.", "r²SCAN misplaces the f levels of La, so the transitions from or to them are unreliable.", "The lowest plasmon is taken as the first energy at which ε₁ rises through zero with an ε₂ under 2, or under 5 if that zero is sharp. The strongest peak of energy loss can lie far higher. Over 8 eV ε₁ often grazes zero, so the plasmon can be many eV wide, and another zero could have counted. Its energy hasn't been tested against measurement.", "The remaining notes are on the crystal's structure and ground state.", "r²SCAN puts the magnetic metals Cr, Fe and Co too low in energy beside many of their compounds, so one that has been made can seem unstable, most of all where that element is among its competing phases."], "structure": {"cell": {"a": 6.342, "c": 8.51}, "sites": [["La", "2a", 0, 0, 0], ["Co", "8i", 0.1689, 0.1689, 0.4094], ["Ge", "4c", 0, 0.5, 0], ["Ge", "8i", 0.1824, 0.1824, 0.6914]], "relaxed_in": "r²SCAN", "starting_structure": "a calculated one from the Alexandria database"}, "values": {"unscreened_plasma_energy_of_free_electrons_eV": 2.5, "least_unscreened_plasma_energy_over_polarisations_eV": 1.34, "polarisation_of_plasmon_and_onset": "across c", "lowest_plasmon_eV": 16.84, "interband_onset_eV": null, "reflectance_percent": {"450 nm": 51, "550 nm": 52, "633 nm": 53, "650 nm": 53}, "permittivity_at_633_nm": {"ε1": 17, "ε2": 26}, "interband_ε2": {"0.5 eV": 32, "0.75 eV": 17, "1 eV": 9.8, "1.25 eV": 11, "1.5 eV": 16, "2 eV": 27, "3 eV": 20, "5 eV": 12}, "colour_CIELAB": {"L*": 77, "a*": 1, "b*": 1, "C*": 2}, "sunlight_absorbed_by_an_opaque_piece_percent": 50, "daylight_through_a_10_nm_film_percent": 18, "width_of_hyperbolic_range_eV": 0.0, "absorption_of_a_small_sphere_in_water_um2_per_um3": {"400 to 700 nm": 9.1, "700 to 1350 nm": 2.9}, "mean_interband_ε2_from_800_to_2500_nm": 15}, "ground_state": {"method": "r²SCAN", "program": "dft", "energy_above_hull_meV_per_atom": 56, "magnetic_order": "none"}, "notes_on_the_results": {"notes": ["The free electrons' plasma energy is 2.50 eV (2.9 across c and 1.3 along c). The plasmon is given for light polarised across c, where the crystal conducts best. That polarisation's ε₁ first rises through zero at 0.81 eV, but with an ε₂ of 16 that is too damped to count as a plasmon. The lowest zero that is sharp, or has little loss, is the plasmon at 16.84 eV.", "Up to 8 eV, the mean ε₂ of the transitions between bands has a local peak of 26 at 2.0 eV. For light polarised across c, the ε₂ of the transitions between bands is already over 1 at 0.3 eV, the lowest energy that is looked at, so no onset is given. A clear window, in which it stays under 1 just above the plasmon, is looked for only where the plasmon lies under 5 eV.", "Between 0.5 and 5 eV, a small sphere of it in water absorbs with its most prominent peak at 0.87 eV, where its cross-section for each volume is 4.7 μm² per μm³ and ε is 2.7 + 13i for the polarisation that absorbs most. By 5 eV that cross-section has risen further, to 43. The sphere's plasmon needs ε₁ near −3.5 and a small ε₂.", "From 3.54 eV to 4.20 eV, ε₁ is negative for one polarisation and positive for another, and that is the widest of several such stretches. But to count as hyperbolic it has to be larger in size than ε₂ in both, and no such range is 0.05 eV wide. Within that stretch it comes nearest at 3.91 eV, where ε is −1.4 + 15i across c and 1.6 + 17i along c."]}, "run_times": {"this_property": ["r²SCAN single point with independent-particle optics (11 atoms, 7×7×7 k-mesh, 167 bands, k·p interpolation between the k-points): 1.8 min on 4 vCPUs (AMD EPYC)."]}}